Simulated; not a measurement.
{"formula": "Ga3AsTe3", "space_group": "Pmn2_1", "property": "orbital make-up of the electronic states", "method": {"name": "r²SCAN+rVV10, with Löwdin's projections of the states", "program": "our DFT code", "known_error": "In our tests on 61 crystals, our DFT code and VASP agreed within 0.05 eV on a centre and 1 point on a share nine times in ten, but another choice of orbitals often changes a share by 10 to 60% of itself, and typically moves a centre by 0.1 eV, or by 0.3 for an early metal's d and 0.7 for a metal's p."}, "notes": ["Our DFT code projects the states on free atoms' orbitals, made orthogonal by Löwdin's method, and our own script averages over energy, so counts and shares are approximate.", "A shell's centre is the mean energy of the middle 80% of its filled states, over all its element's atoms, and its marks are the means around their 10% and 90% points. Its count includes its share of the bonds, so a formally empty shell has one too.", "Energies are from the valence-band top, and states are counted down to −17 eV. A shell may have gaps between its marks, so its centre is a mean and needn't be a level. Weight in a distant band can pull a mark far out, and the centre too.", "The shares of the highest filled and the lowest empty state are means over any states that are degenerate with them. Those within 0.3 eV can differ, since a flatter band nearby can outweigh that state.", "The rest of the states lies in shells that aren't named, such as most elements' outer s, or in no orbital, as between the atoms.", "These states are calculated without spin–orbit coupling, which would split Te 5p."], "caution": "The crystal's structure or ground state is in some doubt; see the notes after the results.", "values": {"filled_shells": {"Ga 4s": {"electrons_per_atom": 1.1, "centre_eV": -7.87, "lower_mark_eV": -12.7, "upper_mark_eV": -4.8}, "Ga 4p": {"electrons_per_atom": 1.9, "centre_eV": null, "lower_mark_eV": null, "upper_mark_eV": -2.3}, "As 4s": {"electrons_per_atom": 1.5, "centre_eV": -12.06, "lower_mark_eV": -13.6, "upper_mark_eV": -7.7}, "As 4p": {"electrons_per_atom": 3.6, "centre_eV": -4.15, "lower_mark_eV": -7.5, "upper_mark_eV": -2.1}, "Te 5s": {"electrons_per_atom": 1.7, "centre_eV": -11.65, "lower_mark_eV": -13.0, "upper_mark_eV": -6.5}, "Te 5p": {"electrons_per_atom": 4.2, "centre_eV": -3.24, "lower_mark_eV": -6.5, "upper_mark_eV": -1.3}}, "shares_within_0.3_eV_of_the_valence_band_top_percent": {"Te 5p": 95, "Ga 4p": 2, "the rest": 2}, "shares_within_0.3_eV_of_the_conduction_band_bottom_percent": {"Ga 4s": 36, "Te 5p": 31, "Ga 4p": 13, "As 4p": 7, "Te 5s": 4, "As 4s": 3, "the rest": 7}, "shares_of_the_highest_filled_state_percent": {"Te 5p": 98, "the rest": 1}, "shares_of_the_lowest_empty_state_percent": {"Ga 4s": 47, "Te 5p": 24, "As 4s": 13, "Te 5s": 9, "Ga 4p": 4, "As 4p": 2, "the rest": 1}}, "structure": {"cell": {"a": 4.104, "b": 16.534, "c": 5.875}, "sites": [["Ga", "2a", 0, 0.0555, 0], ["Ga", "2a", 0, 0.5689, 0.0201], ["Ga", "2a", 0, 0.8165, 0.0262], ["As", "2a", 0, 0.9399, 0.2608], ["Te", "2a", 0, 0.1911, 0.2392], ["Te", "2a", 0, 0.4283, 0.2334], ["Te", "2a", 0, 0.6917, 0.2842]], "relaxed_in": "r²SCAN+rVV10", "starting_structure": "a calculated one from the Alexandria database"}, "ground_state": {"method": "r²SCAN+rVV10", "program": "our DFT code", "energy_above_hull_meV_per_atom": 17, "magnetic_order": "none"}, "notes_on_the_results": {"notes": ["Part of Ga 4p lies far down, among the s bands, which pull its lower mark down to −12.3 eV, and can pull its centre too, which comes out at −5.47 eV, so neither is given as a value.", "The remaining notes are on the crystal's structure and ground state.", "Learned potentials relaxed some other structures of this formula and put them higher, and DFT didn't calculate them, so one may still be lower.", "In r²SCAN+rVV10, a gap as narrow as this crystal's is often half the real one, or less."]}, "run_times": {"this_property": ["Our DFT code, r²SCAN+rVV10 single point with density of states (14 atoms, 105 k-points, 560-point k-mesh for the density of states): 93 s on 16 vCPUs (AMD EPYC)."]}}